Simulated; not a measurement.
{"formula": "Sr3CuPtO6", "space_group": "C2/c", "property": "surface energy and band edges", "of": {"face": "(1 1 -1)", "termination": "Sr, with Sr at 0.15 Å and 2 O at 0.33 Å beneath it as cut"}, "method": {"name": "r²SCAN on a slab, with HSE06 for the band edges that are marked so", "program": "dft", "known_error": "Magnets with a gap are untested, and on ten faces of other crystals ionisation energies were on average 0.8 eV too low in r²SCAN and 0.4 eV off in HSE06, and up to 1.7 and 1.1 too low."}, "notes": ["Those differ slightly, which adds to the error of any difference between the runs, and can by itself fail a check.", "The slab was started in the crystal's magnetic order, and no other was tried at the face.", "The band edges are the crystal's own, and leave out the face's states in the gap.", "The moments are sizes, for each element's outermost atoms, however deep those lie. Each is within a sphere whose radius is about 0.4 of its atom's shortest bond, so a change in that bond at the face changes the value by that alone.", "The cut breaks 25.2 Sr–O (2.49 to 2.85 Å) bonds per nm², for the two new faces together.", "The slab's atoms weren't shaken in DFT, so any distortion that orders the orbitals at the face may have been missed. In our tests with a U on six faces whose ions have a choice of orbitals, shaking lowered two surface energies, by 12 and 23%.", "The slab is bare and stoichiometric. A learned potential (PET-OMat) chose its cut and starting positions, from which r²SCAN relaxed it, with its middle held. A reconstruction may have been missed.", "The values leave out spin–orbit coupling.", "The remaining notes are on the crystal's structure and ground state.", "r²SCAN can choose the wrong magnetic order, or give one to a crystal that really has none."], "caution": "The crystal's structure or ground state is in some doubt; see the notes after the results.", "values": {"surface_energy_J_per_m2": 1.0, "ionisation_energy_eV": 3.06, "electron_affinity_eV": 1.67, "ionisation_energy_hse06_eV": 3.9, "electron_affinity_hse06_eV": 0.61, "gap_at_face_eV": 1.28, "filled_surface_states_above_valence_top_eV": 0.11, "tensile_surface_stress_averaged_over_directions_N_per_m": 1.0, "outer_atoms_move_out_from_slab_middle_A": {"Sr": -0.24}, "moment_within_spheres_of_topmost_atoms_μB": {"Cu": 0.61}, "their_moment_within_spheres_in_the_crystal_μB": {"Cu": 0.63}}, "structure": {"cell": {"a": 9.344, "b": 9.744, "c": 6.687, "beta": 91.55}, "sites": [["Sr", "4e", 0, 0.1008, 0.25], ["Sr", "8f", 0.1855, 0.426, 0.3768], ["Cu", "4e", 0, 0.6943, 0.25], ["Pt", "4c", 0.25, 0.25, 0], ["O", "8f", 0.0557, 0.3382, 0.0358], ["O", "8f", 0.146, 0.072, 0.9288], ["O", "8f", 0.2091, 0.3134, 0.7151]], "relaxed_in": "r²SCAN", "starting_structure": "a measured one from the Crystallography Open Database", "slab": {"atoms": 132, "thickness_A": 28.8, "surface_cell": {"a": 6.75, "b": 9.41, "gamma": 92.5}}}, "ground_state": {"method": "r²SCAN", "program": "dft", "energy_above_hull_meV_per_atom": 0, "magnetic_order": "antiferromagnetic"}, "notes_on_the_results": {"notes": ["The remaining notes are on the crystal's structure and ground state.", "Without a U, the gap in r²SCAN of a compound with moments on an open d shell can be several times too narrow."]}, "run_times": {"this_property": ["The learned potential PET-OMat, first guess at the structure, which DFT may not use (44 atoms): 9 s on 4 vCPUs (Intel Xeon).", "The learned potential PET-OMat, screening and relaxations of candidate slabs, 4 runs: from 2.4 min (at most 96 atoms, 1 face) to 14 min (at most 200 atoms, 10 faces) on 16 vCPUs, summing to 22 min.", "r²SCAN relaxation in a fixed cell, 8 runs (spin-polarised, cell with vacuum): from 1.7 min (88 atoms, 6 k-points, 5 steps) to 7.6 min (132 atoms, 8 k-points, 7 steps) on 16 vCPUs (AMD EPYC), summing to 39 min.", "r²SCAN single point, 20 runs (spin-polarised): from 29 s (44 atoms, 3×3×3 k-mesh) to 13 min (132 atoms, 15 k-points, cell with vacuum) on 16 vCPUs (AMD EPYC), summing to 68 min.", "r²SCAN single point (132 atoms, 36 k-points, spin-polarised, cell with vacuum): 22 min on 32 vCPUs (Intel Xeon).", "r²SCAN single point with band energies, 4 runs (spin-polarised): from 18 s (44 atoms, 12 k-points, bands at 1 k-point) to 65 min (132 atoms, 15 k-points, bands at 17 k-points, cell with vacuum) on 16 vCPUs, summing to 80 min.", "HSE06 single point with band energies (44 atoms, 12 k-points, bands at 4 k-points, spin-polarised): 81 s on 32 vCPUs (AMD EPYC).", "HSE06 single point (88 atoms, 4 k-points, spin-polarised, cell with vacuum): 88 min on 32 vCPUs (AMD EPYC).", "HSE06 single point, 2 runs (88 atoms, spin-polarised, cell with vacuum): 10 min (4 k-points) and 21 min (6 k-points) on 16 vCPUs (AMD EPYC).", "HSE06 single point (88 atoms, 6 k-points, spin-polarised, cell with vacuum): 11 min on 32 vCPUs (AMD EPYC).", "r²SCAN single point (132 atoms, 15 k-points, spin-polarised, cell with vacuum): 14 min on 32 vCPUs (AMD EPYC).", "r²SCAN single point with band energies (132 atoms, 15 k-points, bands at 17 k-points, spin-polarised, cell with vacuum): 41 min on 32 vCPUs (AMD EPYC).", "Together these used 158 vCPU-hours.", "These runs were for 6 cuts of its faces together."]}}